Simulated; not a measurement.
{"formula": "KHfO(AsO4)", "space_group": "C2/c", "property": "orbital make-up of the electronic states", "method": {"name": "r²SCAN, with Löwdin's projections of the states", "program": "our DFT code", "known_error": "In our tests on 61 crystals, our DFT code and VASP agreed within 0.05 eV on a centre and 1 point on a share nine times in ten, but another choice of orbitals often changes a share by 10 to 60% of itself, and typically moves a centre by 0.1 eV, or by 0.3 for an early metal's d and 0.7 for a metal's p."}, "notes": ["Our DFT code projects the states on free atoms' orbitals, made orthogonal by Löwdin's method, and our own script averages over energy, so counts and shares are approximate.", "A shell's centre is the mean energy of the middle 80% of its filled states, over all its element's atoms, and its marks are the means around their 10% and 90% points. Its count includes its share of the bonds, so a formally empty shell has one too.", "What a shell has below the lowest energy that is counted, as in the 2s bands of N, O and F, is left out, so its count can be short.", "Energies are from the valence-band top, and states are counted down to −12 eV, or −17 for K 3p and As 4s. A shell may have gaps between its marks, so its centre is a mean and needn't be a level. Weight in a distant band can pull a mark far out, and the centre too.", "The shares of the highest filled and the lowest empty state are means over any states that are degenerate with them. Those within 0.3 eV can differ, since a flatter band nearby can outweigh that state.", "The rest of the states lies in shells that aren't named, such as most elements' outer s, or in no orbital, as between the atoms. At the lowest empty state it is so large that the named shells are a poor description. Most metals' empty p shells aren't projected on, so their neighbours' counts and shares take in part of that weight.", "These states are calculated without spin–orbit coupling, which would split Hf 5d.", "The remaining notes are on the crystal's structure and ground state.", "The gap in r²SCAN is typically 20 to 30% too narrow, by our tests."], "caution": "The crystal's structure or ground state is in some doubt; see the notes after the results.", "structure": {"cell": {"a": 7.143, "b": 9.375, "c": 7.598, "beta": 115.45}, "sites": [["K", "4e", 0, 0.3301, 0.25], ["Hf", "4a", 0, 0, 0], ["As", "4e", 0, 0.6867, 0.25], ["O", "4e", 0, 0.0621, 0.25], ["O", "8f", 0.0882, 0.2107, 0.6179], ["O", "8f", 0.1892, 0.4217, 0.9031]], "relaxed_in": "r²SCAN", "starting_structure": "a calculated one from the Alexandria database"}, "values": {"filled_shells": {"K 3p": {"electrons_per_atom": 6.0, "centre_eV": -10.97, "lower_mark_eV": -11.0, "upper_mark_eV": -10.8}, "Hf 5d": {"electrons_per_atom": 1.7, "centre_eV": -3.07, "lower_mark_eV": -6.3, "upper_mark_eV": -0.9}, "As 4s": {"electrons_per_atom": 0.5, "centre_eV": -8.82, "lower_mark_eV": -9.3, "upper_mark_eV": -8.5}, "As 4p": {"electrons_per_atom": 1.2, "centre_eV": -5.25, "lower_mark_eV": -5.8, "upper_mark_eV": -3.5}, "O 2p": {"electrons_per_atom": 5.0, "centre_eV": -2.48, "lower_mark_eV": -5.8, "upper_mark_eV": -0.6}}, "shares_within_0.3_eV_of_the_valence_band_top_percent": {"O 2p": 93, "Hf 5d": 1, "the rest": 5}, "shares_within_0.3_eV_of_the_conduction_band_bottom_percent": {"Hf 5d": 26, "As 4s": 19, "O 2p": 15, "As 4p": 1, "the rest": 39}, "shares_of_the_highest_filled_state_percent": {"O 2p": 95, "the rest": 5}, "shares_of_the_lowest_empty_state_percent": {"Hf 5d": 25, "As 4s": 19, "O 2p": 13, "the rest": 43}}, "ground_state": {"method": "r²SCAN", "program": "our DFT code", "energy_above_hull_meV_per_atom": 35, "magnetic_order": "none"}, "notes_on_the_results": {"notes": ["The highest energy at which K 3p holds most of the states is −10.85 eV, and the next band begins 0.45 eV above that.", "The remaining notes are on the crystal's structure and ground state.", "The crystal lies 35 meV per atom above another structure of this formula, one built by analogy with a form of KTiAsO₅, in space group Pna2_1."]}, "run_times": {"this_property": ["Our DFT code, r²SCAN single point with density of states (16 atoms, 100 k-points, 968-point k-mesh for the density of states): 57 s on 16 vCPUs (Intel Xeon)."]}}